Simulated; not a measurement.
{"formula": "Sr3CoInO6", "space_group": "R-3c", "property": "refractive index and optical absorption", "method": {"name": "r²SCAN+U by independent particles, moved to HSE06's gap, without excitons, local fields, phonons or spin–orbit coupling", "program": "dft"}, "notes": ["The onsets share the error of HSE06's gap. In our tests on eight compounds of Cr, Fe, Co or Ni without moments, HSE06's gap was always wider than the measured one, by 0.5 to 2.3 eV, about as much as it lay above plain r²SCAN's.", "Coordinates of k are in the reciprocal axes of the conventional cell.", "The remaining notes are on the crystal's structure and ground state.", "In a compound of low-spin Fe, Co or Ni without moments, the gap in r²SCAN+U can be too wide as well as too narrow."], "caution": "Some of these results are doubtful; see the notes after them.", "values": {"refractive_index_at_long_wavelengths": 2.0, "electronic_permittivity": 4.01, "refractive_index_at_589_nm": 2.05, "refractive_index_at_589_nm_by_polarisation": {"across c": 2.01, "along c": 2.13}, "birefringence_at_long_wavelengths": 0.102, "birefringence_at_589_nm": 0.114, "abbe_number": 28, "onset_of_direct_absorption_at_1_per_μm_eV": 4.62, "onset_above_band_gap_eV": 0.27, "onset_of_direct_absorption_at_10_per_μm_eV": 4.9, "direct_absorption_at_589_nm_per_μm": 0, "efficiency_of_an_ideal_solar_cell_0.5_μm_thick_by_direct_absorption_percent": 0.0}, "structure": {"cell": {"a": 9.592, "c": 11.058}, "sites": [["Sr", "18e", 0.3684, 0, 0.25], ["Co", "6b", 0, 0, 0], ["In", "6a", 0, 0, 0.25], ["O", "36f", 0.0208, 0.171, 0.3911]], "relaxed_in": "r²SCAN+U (U = 2.3 eV on Co)", "starting_structure": "a guess, made by putting other elements into another crystal's structure, and relaxing or resizing it with learned potentials"}, "ground_state": {"method": "r²SCAN+U", "program": "dft", "energy_above_hull_meV_per_atom": 0, "magnetic_order": "none"}, "notes_on_the_results": {"notes": ["The shift to HSE06's gap, of 1.22 eV, is probably set by d or f levels. It would then be false for the other transitions, and this spectrum far from the real one.", "Every transition is moved up by 1.22 eV, which makes the least direct gap 4.50 eV, as in HSE06. The band gap in HSE06 is 4.35 eV, and without phonons nothing is absorbed between the two.", "The transition across r²SCAN+U's least direct gap, at the zone-boundary point k = (0.5, 0.5, 0), is forbidden or nearly so: its Kane energy 2|p|²/m is under 0.01 eV. The first transition at that point whose mean Kane energy is 1 eV or more lies 0.73 eV higher.", "The polarisations' onsets lie close together: their spread, from where one reaches 1 per μm to where all do, is 0.03 eV.", "Up to 11 eV, the mean ε₂, smoothed by 0.1 eV, has peaks of 4.2 at 5.3 eV, 4.4 at 6.6 eV, 5.5 at 7.2 eV and 3.8 at 9.5 eV.", "If this gap lies between the filled and the empty d levels of Co, HSE06 may overstate it, since in pyrite it sets such levels over 1 eV farther apart than GW does (Zhang and Jiang, 2021, Front. Chem. 9, 747972). The onsets would then be too high, and the index too low."], "on_the_method": {"known_error": "In our test on pyrite, in which so large a shift was set by d levels, this method put the edge of absorption over 1 eV too high."}}, "run_times": {"this_property": ["HSE06 single point with band energies (22 atoms, 3×3×3 k-mesh, bands at 3 k-points): 33 s on 16 vCPUs (AMD EPYC).", "r²SCAN+U single point with independent-particle optics (22 atoms, 128 k-points, 201 bands, k·p interpolation between the k-points): 82 s on 4 vCPUs (AMD EPYC).", "r²SCAN+U single point with independent-particle optics (22 atoms, 128 k-points, 1 k-point for the optics, 75 empty bands): 32 s on 4 vCPUs (AMD EPYC).", "Together these used 16 vCPU-minutes."]}}